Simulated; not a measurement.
{"formula": "Rb4EuBr6", "space_group": "R-3c", "property": "refractive index and optical absorption", "method": {"name": "r²SCAN+rVV10 by independent particles, moved to HSE06's gap, without excitons, local fields, phonons or spin–orbit coupling", "program": "dft", "known_error": "We have no test on magnets, and in our tests on 54 other crystals with direct gaps over 1.2 eV, it missed the refractive index measured below the gap by 3% on average."}, "notes": ["The onsets share the error of HSE06's gap. In our tests on three rock-salt chalcogenides of divalent europium, HSE06's gap was 1 to 1.5 eV narrower than the measured one, and we have no test on its other compounds.", "The remaining notes are on the crystal's structure and ground state.", "r²SCAN can make the volume of a compound of divalent Eu 5% too small.", "r²SCAN puts europium's filled 4f states too high, so the real gap may be much wider than r²SCAN's.", "r²SCAN+rVV10 can choose the wrong magnetic order, or give one to a crystal that really has none."], "caution": "Some of these results are doubtful; see the notes after them.", "values": {"refractive_index_at_long_wavelengths": 1.63, "electronic_permittivity": 2.65, "refractive_index_at_589_nm": 1.65, "refractive_index_at_589_nm_by_polarisation": {"across c": 1.65, "along c": 1.66}, "birefringence_at_long_wavelengths": 0.007, "birefringence_at_589_nm": 0.008, "abbe_number": 35, "onset_of_direct_absorption_at_1_per_μm_eV": 3.74, "onset_above_band_gap_eV": 0.67, "onset_of_direct_absorption_at_10_per_μm_eV": 4.27, "direct_absorption_at_589_nm_per_μm": 0, "efficiency_of_an_ideal_solar_cell_0.5_μm_thick_by_direct_absorption_percent": 0.9}, "structure": {"cell": {"a": 13.194, "c": 16.422}, "sites": [["Rb", "6a", 0, 0, 0.25], ["Rb", "18e", 0.3781, 0, 0.25], ["Eu", "6b", 0, 0, 0], ["Br", "36f", 0.0319, 0.198, 0.3942]], "relaxed_in": "r²SCAN+rVV10", "starting_structure": "a guess, made by putting other elements into another crystal's structure, and relaxing or resizing it with learned potentials"}, "ground_state": {"method": "r²SCAN+rVV10", "program": "dft", "energy_above_hull_meV_per_atom": 9, "magnetic_order": "ferromagnetic", "kind_of_order_is_decided_in_this_method": false}, "notes_on_the_results": {"notes": ["Every transition is moved up by 2.01 eV, which makes the least direct gap 3.07 eV, as in HSE06. That is also its band gap.", "The transition across r²SCAN+rVV10's least direct gap, at Γ, is weak: its Kane energy 2|p|²/m is 0.05 eV, as a mean over polarisations (0.04 across c and 0.07 along c). That is summed over the 14 transitions within about 0.03 eV of the lowest. No transition at that point up to 3.0 eV higher has a mean Kane energy of 1 eV.", "Direct absorption that is under 1 per μm, but can still matter in a thick piece, begins at the least direct gap of 3.07 eV.", "Some polarisation reaches 1 per μm at 3.69 eV, and at 3.79 eV all of them do, a spread of 0.09 eV. By axis, it is first reached at 3.79 eV across c and 3.69 eV along c.", "Up to 10 eV, the mean ε₂, smoothed by 0.1 eV, has a peak of 0.62 at 4.2 eV.", "Sunlight (AM1.5G) offers 1.5 mA/cm² above the band gap of 3.07 eV, of which a film 500 nm thick on a mirror, with no reflection at its front, absorbs 0.3. With only the radiative loss of a perfect absorber with that gap, a film's efficiency would be 0.9%. That is as uncertain as the absorption near the edge.", "The shift exceeds the gap that it corrects, so the strength of the absorption near the edge is uncertain. Where that absorption is strong, the index is uncertain too, even at long wavelengths. In a magnet one shift for all transitions is crude, and those within an ion's own shell, which colour many such crystals, are missing. r²SCAN+rVV10 misplaces the f levels of Eu, so the transitions from or to them are unreliable.", "The remaining notes are on the crystal's structure and ground state.", "The magnetic order is undecided, since the lowest states are too close to rank with confidence. The spins lie 8.1 Å or more apart and hardly couple, so they would be paramagnetic at all but the lowest temperatures."]}, "run_times": {"this_property": ["HSE06 single point with band energies (22 atoms, 3×3×3 k-mesh, bands at 4 k-points, spin-polarised): 1.8 min on 32 vCPUs (Intel Xeon).", "r²SCAN+rVV10 single point with independent-particle optics (22 atoms, 4×4×4 k-mesh, 265 bands, k·p interpolation between the k-points, spin-polarised): 2.3 min on 16 vCPUs (Intel Xeon).", "r²SCAN+rVV10 single point with independent-particle optics (22 atoms, 4×4×4 k-mesh, 1 k-point for the optics, 62 empty bands, spin-polarised): 1.8 min on 16 vCPUs (Intel Xeon).", "Together these used 2.0 vCPU-hours."]}}